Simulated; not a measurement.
{"formula": "LiZnPO4·H2O", "space_group": "Pna2_1", "property": "band gap under pressure", "method": {"name": "r²SCAN, from cells of slightly less and more volume with the shape and atoms relaxed, at 0 K", "program": "dft", "known_error": "In our tests of r²SCAN on nine mostly stiff crystals without moments, the gap's dE/d ln V was on average 1.0 eV from the measured one and its dE/dP 7 meV per GPa, though a soft crystal's error per GPa can be many times that."}, "notes": ["The remaining notes are on the crystal's structure and ground state.", "The gap in r²SCAN is typically 20 to 30% too narrow, by our tests."], "caution": "Some of these results are doubtful; see the notes after them.", "structure": {"cell": {"a": 10.789, "b": 7.946, "c": 4.978}, "sites": [["Li", "4a", 0.1906, 0.1881, 0], ["Zn", "4a", 0.1237, 0.3786, 0.4998], ["H", "4a", -0.0168, 1.0039, 0.6118], ["H", "4a", 0.025, 0.8228, 0.5804], ["P", "4a", 0.1636, 0.5942, 0.9964], ["O", "4a", 0.0221, 0.0904, 0.9874], ["O", "4a", 0.0436, 0.6866, 0.9199], ["O", "4a", 0.1613, 0.4142, 0.8773], ["O", "4a", 0.1788, 0.5794, 0.3039], ["O", "4a", 0.2263, 0.1917, 0.3777]], "relaxed_in": "r²SCAN", "starting_structure": "a calculated one from the Materials Project"}, "values": {"gap_slope_with_pressure_meV_per_GPa": null, "gap_slope_with_log_volume_eV": null, "least_direct_gap_slope_with_log_volume_eV": null, "hydrostatic_bulk_modulus_GPa": null}, "ground_state": {"method": "r²SCAN", "program": "dft", "energy_above_hull_meV_per_atom": 11, "band_gap_eV": 4.89, "magnetic_order": "none"}, "notes_on_the_results": {"notes": ["Under pressure the structure rearranges, with atoms moving by up to 0.36 Å, so the numbers that follow may be far off, and don't count as results. With 2% less and more volume (steps of 0.02 in ln V), and the shape and atoms relaxed, the pressure changes by +0.63 and −0.80 GPa, which is a bulk modulus of 35.6 GPa. Each 1% of volume changes a by 0.30%, b by 0.23% and c by 0.48%. The r²SCAN gap changes by −7 meV when squeezed and by −43 meV when stretched. Those make no single slope. The squeezed side alone gives a dE/d ln V of 0.37 eV and the stretched side −2.16, and neither counts as a result. The least direct gap changes by +4 meV when squeezed and by −53 meV when stretched. Those make no single slope. The squeezed side alone gives a dE/d ln V of −0.22 eV and the stretched side −2.66, and neither counts as a result.", "Its elastic constants didn't settle whether the structure is mechanically stable, and these results are for it with its symmetry kept.", "The remaining notes are on the crystal's structure and ground state.", "Another structure of this formula, a measured one (COD 7028168) in space group Pca2_1, lies 5 meV per atom below the crystal."]}, "run_times": {"this_property": ["r²SCAN relaxation in a fixed cell, 8 runs (40 atoms, 96 k-points): from 31 s (4 steps) to 82 s (12 steps) on 16 vCPUs (AMD EPYC), summing to 8.0 min.", "r²SCAN single point with band energies, 3 runs (40 atoms, 45 k-points): from 13 s (bands at 28 k-points) to 24 s (bands at 52 k-points) on 16 vCPUs (AMD EPYC), summing to 60 s.", "Together these used 2.4 vCPU-hours."]}}